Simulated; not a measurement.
{"formula": "Ba2ScPuO6", "space_group": "P-1", "property": "relaxed structure and formation energy", "method": {"name": "r²SCAN", "program": "dft", "known_error": "On compounds of Pa to Cm in our tests, with or without rVV10, it missed over 50 measured formation enthalpies by 0.07 to 0.08 eV per atom and 147 volumes by 2.2% on average."}, "notes": ["A learned potential took the relaxation's first steps, and DFT finished it. No distortion of lower symmetry was looked for, except any that an order of spins or orbitals brings, so the crystal may be unstable against one.", "The values with spin–orbit coupling rest on a further run, with no atom moved and the spins started along c. All the others leave it out. With Pa to Cm we haven't tested the coupling's effect on the formation energy against measurement, and it can differ much between functionals and between programs.", "The hull is built from a list of measured and predicted phases of these elements, in the same method. Most of those were relaxed by a learned potential and then loosely by DFT, which in a few left the potential's cell as it was.", "In our tests the cohesive energies of 22 transition metals missed by 0.4 eV per atom on average, and a compound carries its elements' errors in proportion.", "In our tests the cohesive energies of Th to Cm missed by up to 1 eV per atom.", "The density takes Pu's mass number as 244.", "A label such as O1 counts that element's sites, in the structure's order.", "The formation energy is relative to bcc Ba, hcp Sc (ferromagnetic in r²SCAN, unlike the real metal; the moments lower that metal by about 40 meV per Sc atom), distorted δ-Pu (not its usual form, antiferromagnetic in r²SCAN, unlike the real metal) and O₂ molecules.", "A partly filled 5f shell has several states in r²SCAN, and a calculation can end in one that is up to 0.1 eV per atom above the lowest, with another gap and another ranking of the magnetic orders. An order of the 5f electrons can distort a crystal far more here than it really does: in our tests it strained a cubic one by 3.5%.", "The moments on plutonium are the spins alone, without the orbital moment, which opposes the spin and is usually as large or larger. The real moments on plutonium, and their order, may be quite different, or they may vanish.", "Plutonium has no stable isotope, so this crystal is radioactive.", "Its gap is called direct or indirect in the zone of the magnetic cell, which is twice as large as the crystal's primitive cell and folds its bands. r²SCAN puts the filled 5f levels of plutonium too high and the empty ones too low, so the real gap may be much wider than r²SCAN's, as it was by 1.5 to 2 eV in our tests of three dioxides.", "r²SCAN can choose the wrong magnetic order, or give one to a crystal that really has none."], "caution": "Some of these results are doubtful; see the notes after them.", "structure": {"cell": {"a": 5.976, "b": 5.979, "c": 5.98, "alpha": 60.05, "beta": 60.14, "gamma": 60.25}, "sites": [["Ba", "2i", 0.2491, 0.2506, 0.2498], ["Sc", "1a", 0, 0, 0], ["Pu", "1h", 0.5, 0.5, 0.5], ["O", "2i", 0.2221, 0.7379, 0.2755], ["O", "2i", 0.2398, 0.7291, 0.7735], ["O", "2i", 0.2838, 0.2143, 0.7558]], "relaxed_in": "r²SCAN", "before_relaxation": {"source": "a calculated one from the Open Quantum Materials Database", "space_group": "I4/m", "cell": {"a": 6.012, "c": 8.502}, "sites": [["Ba", "4d", 0, 0.5, 0.25], ["Sc", "2a", 0, 0, 0], ["Pu", "2b", 0, 0, 0.5], ["O", "4e", 0, 0, 0.2489], ["O", "8h", 0.2201, 0.2715, 0]]}}, "values": {"formation_energy_eV_per_atom": -3.38, "energy_above_hull_meV_per_atom": 0, "cohesive_energy_eV_per_atom": 6.22, "band_gap_eV": 1.23, "gap_is_direct": true, "least_direct_gap_eV": 1.23, "density_g_per_cm3": 7.23, "volume_Å3_per_atom": 15.16, "magnetic_order": "antiferromagnetic", "kind_of_order_is_decided_in_this_method": true, "net_moment_μB_per_formula_unit": 0.0, "formation_energy_with_spin_orbit_eV_per_atom": -3.419, "band_gap_with_spin_orbit_eV": 1.24, "dimensions_of_bonding": 3, "is_polar": false, "nearest_neighbours_Å": {"Sc–O": 2.11, "Pu–O": 2.13, "Ba–O": 2.8}, "neighbours": {"Ba": "12 O at 2.80 to 3.20 Å [BaO₁₂ cuboctahedron]", "Sc": "6 O at 2.11 Å [ScO₆ octahedron]", "Pu": "6 O (4 at 2.13 and 2 at 2.14 Å) [PuO₆ octahedron]", "O1": "1 Sc at 2.11 Å, 1 Pu at 2.13 Å and 4 Ba at 2.83 to 3.16 Å", "O2": "1 Sc at 2.11 Å, 1 Pu at 2.14 Å and 4 Ba at 2.86 to 3.13 Å", "O3": "1 Sc at 2.11 Å, 1 Pu at 2.13 Å and 4 Ba at 2.80 to 3.20 Å"}, "shortest_distances_of_other_pairs_Å": {"Ba–Sc": 3.65, "Ba–Pu": 3.66}, "lowest_mixture_of_other_formulas": [{"formula": "Ba3Sc2PuO9", "space_group": "P-3m1", "share_of_atoms": 0.75, "formation_energy_eV_per_atom": -3.352, "structure_is_from": "Alexandria"}, {"formula": "BaPuO3", "space_group": "Pnma", "share_of_atoms": 0.25, "formation_energy_eV_per_atom": -3.34, "structure_is_from": "the Materials Project"}], "energy_above_that_mixture_meV_per_atom": -31}, "notes_on_the_results": {"notes": ["The crystal's relaxation began in space group I4/m with 10 atoms in the primitive cell, and didn't keep that symmetry.", "Through its 12 O, Ba shares faces with 6 Ba, 4 Sc and 4 Pu, and corners with 12 Ba. Through its 6 O, Sc shares faces with 8 Ba, and corners with 6 Pu. Through its 6 O, Pu shares faces with 8 Ba, and corners with 6 Sc.", "Another structure of this formula, one built by analogy with a form of Ba₂ScUO₆, in space group Fm-3m, lies 5 meV per atom above the crystal, which counts as a tie, and has nearly the same volume."]}, "run_times": {"relaxation_and_ground_state": ["The learned potential PET-OMat, first guess at the structure, which DFT may not use (10 atoms): 7 s on 4 vCPUs (AMD EPYC).", "r²SCAN single point, 7 runs (10 atoms): from 16 s (192 k-points, light settings) to 49 s (5×5×5 k-mesh, spin-polarised, light settings) on 4 vCPUs (Intel Xeon), summing to 4.0 min.", "r²SCAN single point, 10 runs (spin-polarised): from 17 s (10 atoms, 4×4×4 k-mesh) to 2.6 min (20 atoms, 108 k-points, light settings) on 16 vCPUs, summing to 11 min.", "r²SCAN relaxation, 6 runs (spin-polarised): from 24 s (10 atoms, 245 k-points, 7 steps) to 18 min (20 atoms, 32 k-points, 27 steps) on 16 vCPUs, summing to 38 min.", "r²SCAN single point with band energies, 3 runs (20 atoms, spin-polarised): from 93 s (24 k-points, bands at 12 k-points) to 7.1 min (140 k-points, bands at 145 k-points) on 16 vCPUs (Intel Xeon), summing to 13 min.", "r²SCAN+SOC single point with band energies (20 atoms, 24 k-points, bands at 12 k-points): 7.7 min on 16 vCPUs (Intel Xeon).", "Together these used 19 vCPU-hours."]}}